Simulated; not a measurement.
{"formula": "PrPdZn", "space_group": "P-62m", "property": "electric field gradients and quadrupole couplings", "method": {"name": "r²SCAN", "program": "our DFT code", "known_error": "In our tests on 74 crystals, 83 quadrupole couplings of various elements lay typically 10% from the measured ones, and within 25% four times in five, though small ones can be far off."}, "notes": ["The gradients are for atoms at rest. Vzz is the tensor's principal value of largest size. A coupling is the size of eQVzz/h, for the isotope's tabulated quadrupole moment Q (Stone, IAEA, INDC(NDS)-0833, 2021). A site's number counts its element's sites in the structure's order.", "In our tests on five metals of lanthanides with 4f in the core, each relaxed in both codes, our DFT code's and VASP's gradients at atoms other than the lanthanide and Pt differed by up to a quarter, and small ones and their asymmetries by more.", "Any hyperfine field from the 4f moments of Pr is left out.", "The remaining notes are on the crystal's structure and ground state.", "A real form can lie above another if it is made at high pressure or temperature. DFT can also misrank two forms, as r²SCAN puts rutile above anatase, and hcp Co above bcc.", "Pr is calculated as trivalent, with its 4f electrons held in the core, so their moment and levels are left out. Its PAW file is pslibrary's, regenerated with an added f projector that was set by agreement with VASP."], "caution": "Some of these results are doubtful; see the notes after them.", "values": {"sites": {"Pr": {"Vzz_1e21_V_per_m2": null}, "Pd1": {"Vzz_1e21_V_per_m2": -0.43, "asymmetry": 0.0, "isotope": "105Pd", "quadrupole_coupling_size_MHz": 6.88, "highest_NQR_line_MHz": 2.06}, "Pd2": {"Vzz_1e21_V_per_m2": 11.7, "asymmetry": 0.0, "isotope": "105Pd", "quadrupole_coupling_size_MHz": 187, "highest_NQR_line_MHz": 56.2}, "Zn": {"Vzz_1e21_V_per_m2": 1.62, "asymmetry": 0.46, "Vzz_axis": "at right angles to c", "isotope": "67Zn", "quadrupole_coupling_size_MHz": 4.78, "highest_NQR_line_MHz": 1.38}}}, "structure": {"cell": {"a": 7.441, "c": 3.984}, "sites": [["Pr", "3f", 0.4101, 0, 0], ["Pd", "1a", 0, 0, 0], ["Pd", "2d", "1/3", "2/3", 0.5], ["Zn", "3g", 0.7617, 0, 0.5]], "relaxed_in": "r²SCAN", "starting_structure": "a calculated one from the Materials Project"}, "ground_state": {"method": "r²SCAN", "program": "our DFT code", "energy_above_hull_meV_per_atom": 15, "magnetic_order_without_4f_moments": "none"}, "notes_on_the_results": {"notes": ["In 10²¹ V/m², Vzz comes out as +3.36 (asymmetry 0.28) at Pr. That isn't given as a value, since the 4f electrons are frozen as a round shell, which leaves out their own gradient.", "The gradient at Pd1 and Pd2 is what is left of large parts that cancel. In our repeats of gradients over 0.3 × 10²¹ V/m² that passed our other checks, our DFT code's and VASP's sizes differed by over a quarter at 3 of 36 sites of Pd and 12 of 55 of Pt.", "At Pd1 and Pd2, a coarser mesh of k-points may change the gradient by up to a quarter, or by 0.04 × 10²¹ V/m² where it is small.", "The remaining notes are on the crystal's structure and ground state.", "The crystal lies 15 meV per atom above another structure of this formula, one built by analogy with a form of LaPdZn, in space group Pnma."]}, "run_times": {"this_property": ["Our DFT code, r²SCAN single point with electric field gradients (9 atoms, 2,541 k-points): 24 s on 16 vCPUs (AMD EPYC).", "Our DFT code, r²SCAN single point with electric field gradients (9 atoms, 1,296 k-points): 53 s on 4 vCPUs (AMD EPYC).", "Together these used 9.9 vCPU-minutes."]}}